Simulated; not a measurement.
{"formula": "Cd2AsBr", "space_group": "I-42d", "property": "relaxed structure and formation energy", "method": {"name": "r²SCAN+rVV10", "program": "dft", "known_error": "On compounds with a large volume per atom in our tests, it missed measured formation enthalpies by 0.06 eV per atom and volumes by 1.7% on average. Its competing phases and elements may have used any of our builds. Put on one zero, their energies agreed within 0.13 meV per atom in nine of ten, but about one magnetic run in fifty ended in another state."}, "notes": ["A learned potential took the relaxation's first steps, and DFT finished it. No distortion of lower symmetry was looked for, except any that an order of spins or orbitals brings, so the crystal may be unstable against one.", "The hull is built from a list of measured and predicted phases of these elements, in the same method. Most of those were relaxed by a learned potential and then loosely by DFT, which in a few left the potential's cell as it was.", "The formation energy is relative to hcp Cd, grey As and solid Br₂.", "Our list of phases has no other structure of this formula, so none was compared."], "caution": "Some of these results are doubtful; see the notes after them.", "values": {"formation_energy_eV_per_atom": -0.442, "energy_above_hull_meV_per_atom": 48, "cohesive_energy_eV_per_atom": 2.24, "band_gap_eV": 0.93, "gap_is_direct": false, "least_direct_gap_eV": 1.01, "density_g_per_cm3": 5.15, "volume_Å3_per_atom": 30.59, "magnetic_order": "none", "dimensions_of_bonding": 3, "is_polar": false, "nearest_neighbours_Å": {"Cd–As": 2.55, "Cd–Br": 2.9}, "neighbours": {"Cd": "2 As at 2.55 Å (122° apart) and 2 Br at 2.90 Å [CdAs₂Br₂ tetrahedron, angles 101 to 122°]", "As": "4 Cd at 2.55 Å", "Br": "4 Cd at 2.90 Å"}, "shortest_distances_of_other_pairs_Å": {"Cd–Cd": 3.93}, "lowest_mixture_of_other_formulas": [{"formula": "Cd4As2Br3", "space_group": "Pa-3", "share_of_atoms": 0.75, "formation_energy_eV_per_atom": -0.61, "structure_is_from": "the Materials Project"}, {"formula": "Cd3As2", "space_group": "I4_1/acd", "share_of_atoms": 0.208, "formation_energy_eV_per_atom": -0.152, "structure_is_from": "the Materials Project"}, {"formula": "Cd", "share_of_atoms": 0.042}], "energy_above_that_mixture_meV_per_atom": 48}, "structure": {"cell": {"a": 6.155, "c": 12.921}, "sites": [["Cd", "8d", 0.1991, 0.25, 0.125], ["As", "4a", 0, 0, 0], ["Br", "4b", 0, 0, 0.5]], "relaxed_in": "r²SCAN+rVV10", "before_relaxation": {"source": "a calculated one from the Alexandria database", "space_group": "I-42d", "cell": {"a": 6.309, "c": 13.073}, "sites": [["Cd", "8d", 0.1961, 0.25, 0.125], ["As", "4a", 0, 0, 0], ["Br", "4b", 0, 0, 0.5]]}}, "notes_on_the_results": {"notes": ["Through its 2 As and 2 Br, Cd shares corners with 12 Cd (Cd–As/Br–Cd 101 to 114°).", "The relaxed crystal is itself among the listed phases, one from Alexandria.", "No moments survive from a start with parallel spins.", "The band gap is indirect, from a point near k = (0.31, 0.31, 0) to Γ. The least direct gap lies at Γ. Here k is in the reciprocal axes of the conventional cell.", "At its size, the gap in r²SCAN+rVV10 is typically 20 to 40% too narrow, by our tests, and can be under half the real one."]}, "run_times": {"relaxation_and_ground_state": ["The learned potential PET-MAD, first guess at the structure, which DFT may not use (8 atoms): 17 s on 4 vCPUs (AMD EPYC).", "r²SCAN+rVV10 single point, 3 runs (8 atoms): from 8 s (36 k-points, spin-polarised) to 24 s (147 k-points) on 4 vCPUs, summing to 41 s.", "r²SCAN+rVV10 relaxation (8 atoms, 75 k-points, 5 steps): 17 s on 4 vCPUs (Intel Xeon 6975P-C).", "r²SCAN+rVV10 single point with band energies (8 atoms, 5×5×5 k-mesh, bands at 62 k-points): 3 s on one H100 GPU.", "r²SCAN+rVV10 single point with band energies (8 atoms, 5×5×5 k-mesh, bands at 10 k-points): 14 s on 4 vCPUs (Intel Xeon 6975P-C).", "Together these used 5.9 vCPU-minutes and 3 s of an H100."]}}